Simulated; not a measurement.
{"material": "amorphous La₄₄Hf₂₈Sr₂₈ oxide", "nominal_atomic_percent": {"Hf": 11.2, "La": 17.6, "O": 60.0, "Sr": 11.2}, "how_its_cells_were_made": "The learned potential PET-MAD-S 1.6 cooled 6 melts of about 102 atoms (starting temperature 4400 to 4500 K) at 97 to 99 K/ps, with its pressure corrected to DFT's, to 45% of their starting temperature, and then to 300 K in a few ps. VASP, in r²SCAN+rVV10 without spin, then relaxed each glass's atoms and volume at 0 K. Springs kept the hot anions from pairing. So fast a quench leaves more disorder than a real glass has, and the composition may really crystallise or unmix.", "cell": "Number 2 of 6. One cell's values scatter about the glass's.", "atoms_in_the_cell": {"Hf": 11, "La": 18, "O": 60, "Sr": 11}, "structure": {"method": "A learned potential's quench, last relaxed in r²SCAN+rVV10 by our DFT code.", "cubic_cell_side_angstrom": 11.863, "positions_angstrom": {"Hf": [[7.66, 10.27, 5.02], [11.77, 1.82, 9.08], [0.7, 8.1, 3.06], [6.85, 4.49, 9.14], [4.19, 11.66, 5.16], [6.63, 1.32, 10.01], [9.93, 1.8, 3.46], [6.73, 4.21, 3.69], [8.75, 7.85, 10.82], [0.17, 8.19, 8.74], [2.55, 5.71, 3.9]], "La": [[3.46, 2.63, 3.5], [6.96, 10.43, 0.29], [1.33, 5.41, 6.97], [7.03, 7.32, 6.66], [4.67, 4.62, 6.23], [2.9, 8.96, 0.11], [10.1, 4.73, 8.92], [4.16, 5.25, 0.89], [9.92, 10.36, 2.58], [3.95, 0.64, 0.59], [9.48, 1.71, 11.72], [2.54, 11.08, 9.25], [7.46, 4.93, 0.51], [3.65, 2.98, 9.55], [7.51, 1.88, 6.32], [5.77, 10.29, 8.28], [0.97, 3.05, 0.76], [4.1, 6.95, 9.19]], "O": [[7.25, 0.49, 8.24], [5.86, 5.73, 7.98], [0.67, 9.51, 1.65], [6.05, 6.68, 1.38], [3.61, 10.02, 4.34], [9.12, 0.57, 1.85], [5.5, 4.84, 10.67], [1.84, 4.54, 2.28], [3.28, 6.48, 5.63], [6.26, 0.89, 0.24], [3.2, 6.75, 11.33], [4.05, 9.37, 9.83], [8.84, 0.32, 4.93], [3.16, 4.77, 8.21], [7.5, 10.29, 2.84], [11.73, 9.46, 7.35], [2.55, 0.96, 5.05], [6.64, 5.49, 5.26], [11.02, 0.43, 10.4], [5.61, 2.78, 5.02], [9.1, 9.29, 0.51], [2.03, 1.54, 1.93], [8.34, 3.88, 7.8], [8.07, 2.68, 3.95], [5.82, 2.83, 8.56], [1.17, 9.21, 10.12], [6.01, 3.52, 1.93], [2.27, 11.25, 11.56], [6.79, 8.46, 4.67], [10.83, 3.15, 4.56], [5.13, 8.3, 7.37], [3.18, 3.13, 11.76], [7.77, 3.02, 10.56], [2.62, 7.38, 2.65], [8.2, 6.04, 9.77], [3.77, 10.97, 7.08], [2.3, 3.99, 5.19], [10.96, 0.84, 7.57], [10.32, 8.56, 9.86], [7.87, 9.66, 6.99], [0.67, 6.38, 4.52], [8.15, 0.05, 10.61], [4.42, 4.96, 3.54], [11.14, 6.54, 7.8], [0.67, 9.34, 4.54], [10.56, 2.89, 1.76], [1.82, 1.51, 9.1], [11.35, 0.32, 3.63], [4.69, 0.61, 9.91], [9.07, 6.53, 0.42], [10.66, 7.59, 2.99], [11.09, 3.17, 10.52], [9.53, 9.53, 4.68], [0.05, 3.55, 7.88], [4.46, 0.56, 3.16], [7.24, 9.0, 10.22], [4.7, 10.11, 1.06], [1.92, 7.4, 8.1], [6.19, 11.65, 5.5], [8.25, 5.18, 2.81]], "Sr": [[0.66, 2.23, 5.83], [10.71, 5.02, 3.06], [4.99, 8.53, 3.02], [1.72, 11.32, 3.09], [11.46, 10.22, 11.49], [2.82, 8.76, 6.22], [9.3, 10.96, 8.74], [8.19, 7.56, 2.55], [10.78, 7.8, 5.62], [6.78, 0.95, 2.79], [11.04, 11.13, 5.76]]}}, "density": {"method": "The volume that VASP's r²SCAN+rVV10 gave after the learned potential's quench.", "known_error": "It was 4% from the measured density (root mean square) in 45 oxide glasses and dense films.", "g_per_cm3": 6.35}, "thermal_conductivity": {"method": "Calculated by the harmonic theory of Allen and Feldman, in r²SCAN+rVV10 without spin, by our plane-wave PAW DFT code. That relaxed the cell's atoms again at its volume, to 0.003 eV/Å, and found its force constants by perturbation theory, at 500 eV and Γ. They were interpolated to 4×4×4 wavevectors, with the long-ranged forces of the Born charges. A mode's diffusivity sums its couplings to the others by the heat flux, and we gave that sum's delta function a Gaussian's standard deviation of 0.83 meV, which is four spacings of the lower half of the modes. The modes have Bose–Einstein statistics, and the structure is frozen at every temperature. Anharmonicity, the long free paths of sound waves, any electrons' heat and a film's interfaces are left out.", "known_error": "It usually reads low, and it failed its check on films. For about 55 bulk oxide glasses at room temperature, it gave a median 0.8 of the measured value, and 0.65 to 1.1 for eight in ten. About a quarter of those were measured as diffusivities, which we multiplied by our own heat capacities. For 19 oxide and nitride films the median was 0.8 too, but that range was 0.5 to 1.6, and it predicted the changes between one laboratory's films no better than assuming none. In–Zn and In–Ga–Zn oxides read 0.45 to 0.75, and no oxide of Hf or Zr could be checked. Other temperatures are nearly unchecked, and the cold values can be much lower still, as Si₃N₄'s was at 100 K.", "at_300_k_w_per_m_k": 0.662, "along_x_y_and_z_at_300_k_w_per_m_k": [0.624, 0.698, 0.663], "by_temperature_w_per_m_k": {"100 K": 0.384, "150 K": 0.5, "200 K": 0.577, "250 K": 0.628, "300 K": 0.662, "400 K": 0.701, "500 K": 0.722, "600 K": 0.735}}, "dielectric_response": {"method": "Perturbation theory in r²SCAN+rVV10 by our DFT code, on a shifted 2×2×2 mesh, with the ions' part from the harmonic modes at Γ. One soft mode can dominate that part in a cell.", "known_error": "These weren't themselves checked against measurements. In 356 oxide cells both constants were a median 2% above those of a method in VASP, whose static constant erred by about 25% against measured oxides. That one was 1.6 to 1.8 times too high for five of nine films with much La or Zr, and only 0.4 to 0.6 of the four highest measured constants, those of Nb₂O₅, SrTa₂O₆, LaLuO₃ and a bismuth borate.", "electronic_dielectric_constant": 3.86, "static_dielectric_constant": 19.9, "mean_born_charges_e": {"Hf": 4.45, "La": 3.95, "O": -2.46, "Sr": 2.53}}, "run_times": ["r²SCAN+rVV10 relaxation, perturbation theory with a field and Allen–Feldman sums in our DFT code (100 atoms): 909 s on 16 vCPUs (AMD EPYC)."]}